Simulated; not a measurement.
{"material": "amorphous La₀.₅Sc₀.₅O₁.₂₉N₀.₁₄ on GaN", "family": "amorphous insulators on GaN and silicon carbide", "design": {"channel": "GaN", "host": "Sc", "guest": "La", "share": 0.5, "nitrogen": 0.1}, "what": "band alignment of amorphous La₀.₅Sc₀.₅O₁.₂₉N₀.₁₄ on GaN(0001)", "method": "The line-up is the mean of 10 stacks in r²SCAN, and the insulator's edges are the median of 6 vibrating cells in dielectric-dependent PBE0. All were quenched with the learned potential PET-MAD. The channel's edges are HSE06's, with spin–orbit coupling. The code is our DFT code, but for the channel's lattice and spin–orbit shift and the permittivity, which are VASP's. The interfaces are abrupt, with no interlayer. A stack has a gap if r²SCAN gives it over 0.3 eV at its one k-point. The others are averaged in, and the barriers are unsound if they are the majority. The optical permittivity is from r²SCAN in VASP.", "check_against_measurements": {"summary": "Barriers for holes were compared with 18 photoemission values from three groups, mostly of simple oxides on GaN. A change of insulator within one group's values was 0.63 eV off, against 1.03 eV for predicting no change, but among the metal oxides alone it was hardly better than predicting no change. Barriers for electrons failed the same check (1.6 eV off, no better than no change), and oxynitrides, the interface's own dipole and the other properties are unchecked.", "properties": {"barrier for holes": {"bar": "missed, with an error in a change of 0.63 eV, where 0.5 was allowed and predicting no change gives 1.03", "least_change_taken_as_resolved": "0.65 eV"}}, "failed": {"barrier for electrons": "an error in a change of 1.63 eV, against a bar of 0.50 and 1.60 for predicting no change"}}, "known_limit": "Against 12 measured cases on GaN and SiC, ten of this method's conduction edges were within about 0.8 eV, as often high as low. MgO's was about 3 eV too low, and that of an oxide of Al and Ti 1.5 eV too high. So a change in the barrier for electrons between insulators was no better than predicting none.", "caveats": ["By our own rule, a cell is partly crystallised if its cations' strongest Bragg peak is over half a perfect crystal's. Glassy ones have 0.15 to 0.4 of it, and some lie between.", "The hybrid's gaps of these glasses can miss those of real films by about 2 eV either way. Silica's is 9.9 eV against a measured 8.9 (Afanas'ev and Stesmans, 2000), and MgO's barriers on GaN are 2.3 eV for holes and 0.1 for electrons, against a measured 1.2 and 2.8 (Supardan and colleagues, 2019)."], "against_photoemission": "This very pair wasn't compared. In the check's La₂O₃ on GaN, the barrier for holes is 0.97 eV below one group's measured value. Nitrogen moves the valence edge, and this design may miss by another amount.", "percent_of_stacks_with_a_gap": 100.0, "channel_gap_ev": 3.154, "values": {"electron_barrier_ev": 1.659, "hole_barrier_ev": -0.377, "insulator_gap_ev": 4.436, "density_g_cm3": 5.031, "optical_permittivity": 4.41}, "standard_errors_of_sampling": {"electron_barrier_ev": 0.163, "hole_barrier_ev": 0.138, "insulator_gap_ev": 0.103, "density_g_cm3": 0.042, "optical_permittivity": 0.047}, "partly_crystallised_but_counted_with_the_rest": {"stacks": "0 of 10", "cells_of_the_glass": "0 of 6"}, "definitions": "The barrier for holes is the channel's valence edge less the insulator's, and that for electrons is the insulator's conduction edge less the channel's. By our own rule, the glass's valence edge passes over one filled level for every 20 anions, which in oxides usually puts it 0.2 to 0.7 eV under the highest, and with nitrogen can put it further. Its conduction edge passes over up to as many empty levels that are spread over fewer than ten atoms.", "run_times": ["r²SCAN and HSE06 on the channel's crystal in our DFT code (4 atoms): 11 s on 16 vCPUs (Intel Xeon).", "melt, quench and vibrations of the glass with PET-MAD, 6 runs (97 atoms): 1,010 to 1,946 s each on 4 vCPUs (AMD EPYC, Intel Xeon).", "r²SCAN relaxation of the glass in our DFT code, 6 runs (97 atoms): 165 to 887 s each on 16 vCPUs (Intel Xeon).", "levels of the glass in our DFT code, once with HSE06 and twice with dielectric-dependent PBE0, 6 runs (97 atoms): 393 to 632 s each on 16 vCPUs (Intel Xeon).", "melt and quench of the insulator on the channel with PET-MAD, 10 runs (279 atoms): 744 to 1,573 s each on 16 vCPUs (AMD EPYC, Intel Xeon).", "r²SCAN relaxation of the stack in our DFT code, 10 runs (369 atoms): 526 to 1,465 s each on 16 vCPUs (AMD EPYC, Intel Xeon)."]}